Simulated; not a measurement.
{"formula": "Tl4GaBr5", "space_group": "I4/mmm", "property": "orbital make-up of the electronic states", "method": {"name": "r²SCAN+rVV10, with Löwdin's projections of the states", "program": "our DFT code", "known_error": "In our tests on 61 crystals, our DFT code and VASP agreed within 0.05 eV on a centre and 1 point on a share nine times in ten, but another choice of orbitals often changes a share by 10 to 60% of itself, and typically moves a centre by 0.1 eV, or by 0.3 for an early metal's d and 0.7 for a metal's p."}, "notes": ["Our DFT code projects the states on free atoms' orbitals, made orthogonal by Löwdin's method, and our own script averages over energy, so counts and shares are approximate.", "A shell's centre is the mean energy of the middle 80% of its filled states, over all its element's atoms, and its marks are the means around their 10% and 90% points. Its count includes its share of the bonds, so a formally empty shell has one too.", "Energies are from the valence-band top, and states are counted down to −17 eV. A shell may have gaps between its marks, so its centre is a mean and needn't be a level. Weight in a distant band can pull a mark far out, and the centre too.", "The shares of the highest filled and the lowest empty state are means over any states that are degenerate with them. Those within 0.3 eV can differ, since a flatter band nearby can outweigh that state.", "The rest of the states lies in shells that aren't named, such as most elements' outer s, or in no orbital, as between the atoms.", "These states are calculated without spin–orbit coupling, which would split Br 4p and Tl 6p.", "The remaining notes are on the crystal's structure and ground state.", "Without spin–orbit coupling, the gap in r²SCAN+rVV10 of a halide of Tl or Pb is typically about 10% too narrow.", "With spin–orbit coupling a gap in r²SCAN+rVV10 is usually too narrow, so it needn't be nearer the real one than the gap without."], "structure": {"cell": {"a": 4.618, "c": 32.59}, "sites": [["Tl", "4e", 0, 0, 0.1974], ["Tl", "4e", 0, 0, 0.4008], ["Ga", "2a", 0, 0, 0], ["Br", "2b", 0, 0, 0.5], ["Br", "4e", 0, 0, 0.0939], ["Br", "4e", 0, 0, 0.2971]], "relaxed_in": "r²SCAN+rVV10", "starting_structure": "a calculated one from the Alexandria database"}, "values": {"filled_shells": {"Tl 6s": {"electrons_per_atom": 1.9, "centre_eV": -4.11, "lower_mark_eV": -5.4, "upper_mark_eV": -0.9}, "Tl 6p": {"electrons_per_atom": 0.8, "centre_eV": null, "lower_mark_eV": null, "upper_mark_eV": -1.6}, "Ga 4s": {"electrons_per_atom": 1.9, "centre_eV": -3.38, "lower_mark_eV": -5.0, "upper_mark_eV": -0.5}, "Ga 4p": {"electrons_per_atom": 0.9, "centre_eV": null, "lower_mark_eV": null, "upper_mark_eV": -1.5}, "Br 4p": {"electrons_per_atom": 5.3, "centre_eV": -2.32, "lower_mark_eV": -4.3, "upper_mark_eV": -1.0}}, "shares_within_0.3_eV_of_the_valence_band_top_percent": {"Br 4p": 57, "Ga 4s": 26, "Tl 6s": 14, "Tl 6p": 1, "Ga 4p": 1, "the rest": 1}, "shares_within_0.3_eV_of_the_conduction_band_bottom_percent": {"Tl 6p": 60, "Ga 4p": 22, "Br 4p": 3, "Tl 6s": 1, "the rest": 14}, "shares_of_the_highest_filled_state_percent": {"Br 4p": 58, "Ga 4s": 25, "Tl 6s": 15, "the rest": 1}, "shares_of_the_lowest_empty_state_percent": {"Tl 6p": 63, "Ga 4p": 21, "Br 4p": 1, "the rest": 15}}, "ground_state": {"method": "r²SCAN+rVV10", "program": "our DFT code", "energy_above_hull_meV_per_atom": 80, "magnetic_order": "none"}, "notes_on_the_results": {"notes": ["Part of Tl 6p lies far down, among the s bands, which pull its lower mark down to −14.6 eV, and can pull its centre too, which comes out at −4.48 eV, so neither is given as a value.", "Part of Ga 4p lies far down, among the s bands, which pull its lower mark down to −14.6 eV, and can pull its centre too, which comes out at −4.01 eV, so neither is given as a value."]}, "run_times": {"this_property": ["Our DFT code, r²SCAN+rVV10 single point with density of states (10 atoms, 6×6×6 k-mesh, 12×12×12 k-mesh for the density of states): 34 s on 16 vCPUs (Intel Xeon)."]}}